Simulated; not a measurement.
{"formula": "Ba2ZnNbO6", "space_group": "Fm-3m", "property": "Bader charges", "method": {"name": "r²SCAN, with Bader's analysis of the density", "program": "our DFT code", "known_error": "In our tests on over 100 crystals, our DFT code's and VASP's mean charges of an element differed by 0.01 e in the median, and by about 0.3 e at most, in perchlorates, where our DFT code's match a calculation with all the electrons."}, "notes": ["A Bader charge is not an oxidation state: in a salt it's usually smaller, and in an alloy it also counts how the atoms share the space.", "Our own script averages the atoms' charges, and gives any maximum of the density on a bond between two like atoms of a non-metal or metalloid to those atoms.", "Electrons between the atoms, as in an electride, count as an atom's unless the density has a maximum there.", "The remaining notes are on the crystal's structure and ground state.", "r²SCAN can give a metal moments that are too large, or that the real one lacks, and can choose the wrong order."], "caution": "The crystal's structure or ground state is in some doubt; see the notes after the results.", "structure": {"cell": {"a": 8.158}, "sites": [["Ba", "8c", 0.25, 0.25, 0.25], ["Zn", "4a", 0, 0, 0], ["Nb", "4b", 0.5, 0.5, 0.5], ["O", "24e", 0.2563, 0, 0]], "relaxed_in": "r²SCAN", "starting_structure": "a calculated one from the Alexandria database"}, "values": {"mean_charges_e": {"Ba": 1.6, "Zn": 1.44, "Nb": 2.78, "O": -1.24}, "mean_basin_volumes_Å3": {"Ba": 21.3, "Zn": 8.4, "Nb": 8.8, "O": 12.7}}, "ground_state": {"method": "r²SCAN", "program": "our DFT code", "energy_above_hull_meV_per_atom": 84, "magnetic_order": "ferromagnetic"}, "notes_on_the_results": {"notes": ["The remaining notes are on the crystal's structure and ground state.", "The crystal's carriers and moments are those of holes in its anions' p bands. A functional without exact exchange spreads such holes too far, and so can a hybrid on the same symmetric structure. A real crystal would probably trap them, on single anions or in bonds between two, and not be a magnetic metal."]}, "run_times": {"this_property": ["Our DFT code, r²SCAN single point with Bader charges (10 atoms, 9×9×9 k-mesh, spin-polarised): 39 s on 4 vCPUs (Intel Xeon)."]}}